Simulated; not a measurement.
{"formula": "SrLaMn2O6", "space_group": "I-42m", "property": "band gap", "method": {"name": "HSE06, without phonons or spin–orbit coupling", "program": "dft", "known_error": "In our tests HSE06 and r²SCAN disagreed on which magnets are half-metals, as on Co₂MnSi and Co₂FeSi, and we have no test of one spin's gap against measurement."}, "notes": ["HSE06 exaggerates a metal's splitting of the spins, and can make a half-metal of one that really has no such gap, or no moments.", "The calculation keeps the crystal's symmetry, so it could miss a gap that needs orbitals or charges to order, or atoms to pair.", "The remaining notes are on the crystal's structure and ground state.", "r²SCAN+U can choose the wrong magnetic order, or give one to a crystal that really has none."], "caution": "The crystal's structure or ground state is in some doubt; see the notes after the results.", "values": {"band_gap_eV": 0.0, "gap_of_one_spin_eV": 4.16, "sizes_of_the_largest_moments_within_atomic_spheres_μB": {"Mn": 3.12}}, "structure": {"cell": {"a": 5.431, "c": 7.807}, "sites": [["Sr", "2a", 0, 0, 0], ["La", "2b", 0, 0, 0.5], ["Mn", "4d", 0, 0.5, 0.25], ["O", "4c", 0, 0.5, 0], ["O", "8i", 0.2156, 0.2156, 0.2553]], "relaxed_in": "r²SCAN+U (U = 1.7 eV on Mn)", "starting_structure": "a calculated one from the Alexandria database"}, "ground_state": {"method": "r²SCAN+U", "program": "dft", "energy_above_hull_meV_per_atom": 0, "band_gap_eV": 0.0, "magnetic_order": "ferromagnetic"}, "notes_on_the_results": {"notes": ["It is a half-metal in HSE06: the minority spin has a gap of 4.16 eV, with the Fermi level about 2.0 eV above the gap's lower edge.", "In r²SCAN+U it is a half-metal too.", "The remaining notes are on the crystal's structure and ground state.", "The crystal comes out as a metal with its U, which suits insulators: a U favours moments, and an order of charges or orbitals that would open a gap can be missed."]}, "run_times": {"this_property": ["HSE06 single point with band energies, 2 runs (10 atoms, 5×5×5 k-mesh, bands at 8 k-points, spin-polarised): 46 to 50 s each on 16 vCPUs (AMD EPYC).", "PBEsol+U single point, 6 runs (10 atoms, 3×3×3 k-mesh, spin-polarised): 5 to 8 s each on 4 vCPUs, summing to 42 s.", "PBEsol+U search for the lowest filling of the orbitals (10 atoms, 3×3×3 k-mesh, spin-polarised, light settings): 34 s on 4 vCPUs (Intel Xeon).", "Together these used 31 vCPU-minutes."]}}